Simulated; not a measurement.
{"formula": "YIr2", "space_group": "Fd-3m", "property": "plasma frequency and Fermi velocity", "method": {"name": "r²SCAN", "program": "The DFT code and BoltzTraP2 26.3.1", "known_error": "In our tests on 28 metals, its plasma frequencies missed the measured ones by 13% in the median and were mostly too high, most of all in the magnets Fe and FeSn, at 1.7 and 2.6 times the measured."}, "notes": ["BoltzTraP2 interpolated the bands from 165 irreducible k-points. The sums over the Fermi surface are at 300 K, without spin–orbit coupling. The plasma frequency is Drude's, unscreened. All electrons are taken to have one mean free path λ, which isn't calculated. Correlations that make electrons heavier are left out."], "caution": "The crystal's structure or ground state is in some doubt; see the notes after the results.", "structure": {"origin_choice": 2, "cell": {"a": 7.539}, "sites": [["Y", "8a", 0.125, 0.125, 0.125], ["Ir", "16d", 0.5, 0.5, 0.5]], "relaxed_in": "r²SCAN", "starting_structure": "a measured one from the Crystallography Open Database"}, "values": {"plasma_frequency_eV": 2.44, "rms_fermi_velocity_1e5_m_per_s": 2.8, "resistivity_times_mean_free_path_1e-16_ohm_m2": 26.2}, "ground_state": {"method": "r²SCAN", "program": "dft", "energy_above_hull_meV_per_atom": 0, "magnetic_order": "none"}, "notes_on_the_results": {"notes": ["The remaining notes are on the crystal's structure and ground state.", "Spin–orbit coupling takes the ground state's density of states at the Fermi level from 0.52 to 0.73 per eV per atom. So large a change may come from a sharp peak, and is then unreliable."]}, "run_times": {"this_property": ["r²SCAN single point with band energies, 5 runs (6 atoms, 432 k-points): from 3 s (bands at 35 k-points) to 20 s (bands at 320 k-points) on 4 vCPUs, summing to 52 s.", "BoltzTraP2, band interpolation and Boltzmann transport, 3 runs (6 atoms, 6 bands): from 4 s (35 irreducible k-points) to 5 s (165 irreducible k-points) on 4 vCPUs (Intel Xeon), summing to 14 s.", "Together these used 4.4 vCPU-minutes."]}}